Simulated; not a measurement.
{"material": "amorphous SiO₂/largely crystalline HfO₂ with an oxide layer of Ce, at 3.6×10¹⁴ cations/cm²", "family": "thinner and thicker dipole layers between amorphous silica and largely crystalline hafnia", "design": {"dopant": "Ce", "codopant": null, "share": 50, "cations": 4}, "added_cations_1e14_per_cm2": {"Ce": 3.63}, "method": "Learned potentials made this structure. NEP89 quenched the two films, and PET-MAD relaxed them, and then, with every mass set to 25 u, melted the middle of the stack at 5000 K, held it at 3200 K for 4.5 ps, cooled it to 1400 K in 9 ps and then to 100 K, and relaxed it. r²SCAN at 500 eV (PAW, Γ point, dipole correction) then relaxed it for up to 12 steps, towards 0.12 eV/Å. Atoms tagged 0 stayed where the potentials put them, and those tagged 2 moved as one body. The undoped stacks' and crystalline oxides' values were calculated beforehand in the DFT code, with the same PAW files. A threshold shift is the vacuum step of a blank, which is the same stack with a layer of HfO₂, less this stack's. The blank's layer has as many cations as this one. What HSE06 adds to the blank is taken from a blank with eight. No cell was tested for whether bonds still join the silica to the hafnia.", "check_against_measurements": "At this dose the method failed its check. With La, Al and Y, mean shifts from the blank were 0.165 V off, where predicting no shift gives 0.166, though the three came out in the measured order. From the stack with no layer, which wasn't the check's zero, they were 0.05 V off. The measured values were interpolated or scaled from other doses, and the other elements and quantities are unchecked at this one. No measured shift was compared for Ce.", "limits": "There is no silicon channel, gate metal or fixed charge, and the layer was put at the interface by hand. The potentials have no explicit long-range electrostatics. PET-MAD's energies favour large dipoles more than r²SCAN's do, so it probably exaggerates differences between layers. The slab's free faces can set its gap. The melt's height is fixed by an assumed volume for each oxide, which the added thickness mostly repeats.", "note": "This is one small glass. Its step scatters from glass to glass by 0.6 to 1.2 V, depending on the layer, so only the mean of many is a prediction. A state's shares are as the DFT code divides it among the atoms, and another division would give other shares.", "zero_of_the_shifts": "The blank only adds HfO₂ to HfO₂, which should shift nothing, yet its vacuum step lies 0.21 ± 0.05 V from that of the stack with no layer, for an unknown cause. So the zero of these shifts is unsure by about that much, and those from the blank were mostly more negative than the measured ones.", "threshold_shift_of_all_cells_V": {"mean": -0.343, "standard_error": 0.061, "cells": 125, "mean_from_the_stack_with_no_layer": -0.133}, "r2SCAN": {"vacuum_step_hafnia_less_silica_eV": -1.359, "slab_gap_eV": 1.422, "highest_filled_state_shares": {"O": 0.93, "Si": 0.01, "Hf": 0.03, "Ce": 0.02}, "lowest_empty_state_shares": {"O": 0.04, "Si": 0.0, "Hf": 0.0, "Ce": 0.96}, "threshold_shift_V": 0.36, "largest_force_left_eV_per_angstrom": 0.127, "dopants": {"Ce": {"effective_coordination_number": 3.9, "oxygen_bond_angstrom": 2.173, "share_of_its_oxygens_on_Si": 0.69, "share_of_its_oxygens_on_Hf": 0.31}}, "Si_O_Si_bridges": 41, "oxygens_on_one_Si": 14, "O_O_bonds": 0}, "structure_from_the_learned_potentials": {"cell_angstrom": [10.5, 10.5, 28.0], "elements": "O O Si O O O O Si Si O O Si O O O Si O O Si Si Si O O Si O O O Si O O Si Si O O O O O Si Si O O O Si Si O O Si O O Si O O O O O O O O O Si O Si Si O O O O Si Si O O Si O Hf O Hf O Hf Hf O O Hf Hf O O O O Hf O O O O O O O Hf O Hf O Hf O Hf O O Hf O O Hf O O O Hf O Hf O O O O O Hf O O O Hf O O O O Hf Hf O Hf Hf Hf O O O Hf O O O O O Hf O O Ce O O Ce Ce O O Ce O O", "tags": "011101000101001110010010000011001100010010101110111010100001101011110111112211121121222211222112111112122111222222221111121112121221121222211222111111111111", "positions_angstrom": [[2.293, 9.936, 7.226], [9.076, 0.182, 10.79], [5.83, 5.701, 12.293], [2.82, 5.573, 10.657], [10.026, 10.475, 7.431], [1.293, 6.693, 12.392], [7.614, 9.796, 6.122], [3.198, 8.731, 6.632], [0.568, 2.601, 8.699], [5.302, 9.578, 12.805], [9.346, 1.275, 5.334], [5.93, 0.558, 12.388], [1.461, 1.271, 8.707], [9.196, 4.045, 5.466], [4.892, 1.808, 12.64], [7.025, 6.276, 9.647], [4.765, 4.529, 12.568], [6.15, 9.936, 8.278], [1.002, 10.329, 8.126], [8.3, 4.326, 11.428], [3.392, 6.002, 7.508], [3.493, 7.612, 7.785], [5.741, 6.913, 13.394], [0.441, 7.893, 5.832], [5.853, 1.203, 6.316], [0.282, 7.858, 7.473], [1.754, 5.787, 7.575], [6.083, 5.442, 6.774], [8.096, 7.49, 9.734], [6.226, 0.456, 10.795], [0.398, 6.431, 8.284], [9.341, 2.633, 6.255], [7.806, 4.877, 9.988], [3.783, 3.13, 10.603], [2.081, 8.043, 5.56], [0.166, 2.857, 7.157], [4.703, 9.292, 6.15], [2.992, 4.245, 9.753], [6.062, 10.117, 6.662], [10.09, 9.16, 5.25], [2.533, 3.109, 12.956], [6.029, 2.026, 8.777], [0.156, 8.192, 14.375], [9.2, 10.286, 6.026], [1.202, 9.564, 9.583], [1.513, 3.762, 9.31], [2.626, 9.826, 10.497], [9.614, 5.577, 7.688], [10.45, 1.922, 12.256], [3.991, 3.114, 12.238], [9.806, 2.442, 9.67], [6.267, 6.156, 8.217], [3.163, 6.658, 17.802], [4.55, 5.86, 6.307], [3.925, 10.494, 9.672], [10.116, 6.56, 5.32], [7.469, 5.895, 6.0], [5.995, 3.833, 6.778], [8.076, 2.392, 7.235], [5.5, 0.512, 9.372], [5.839, 6.327, 10.798], [9.087, 5.544, 6.111], [9.328, 1.755, 11.068], [3.85, 4.76, 8.478], [2.313, 0.18, 11.839], [9.933, 6.703, 14.261], [2.845, 8.22, 10.828], [1.935, 6.882, 10.941], [6.465, 2.39, 7.26], [8.088, 2.723, 11.496], [0.626, 6.8, 9.851], [6.377, 8.461, 13.337], [6.206, 6.182, 17.5], [7.738, 0.632, 18.652], [4.557, 0.41, 20.74], [8.049, 1.672, 22.319], [9.616, 8.973, 15.386], [1.108, 5.646, 18.528], [4.65, 5.39, 18.373], [6.295, 2.823, 22.748], [4.469, 3.829, 17.049], [9.955, 2.92, 16.362], [9.795, 4.257, 21.217], [0.085, 9.156, 13.043], [4.556, 5.66, 20.735], [9.802, 0.381, 22.693], [1.045, 0.415, 20.736], [4.551, 6.919, 22.316], [9.649, 4.107, 14.635], [7.669, 8.3, 12.323], [9.804, 8.072, 22.746], [8.052, 8.388, 20.933], [4.554, 8.386, 20.928], [4.11, 9.496, 16.878], [9.814, 4.741, 11.78], [4.55, 1.672, 22.319], [6.357, 4.283, 19.114], [7.951, 5.59, 18.564], [1.633, 2.406, 15.436], [2.514, 3.11, 17.128], [0.75, 7.505, 17.913], [1.046, 1.672, 22.318], [6.774, 1.641, 15.622], [1.046, 3.139, 20.926], [1.048, 6.923, 22.313], [0.651, 2.271, 17.922], [9.833, 4.802, 19.099], [6.573, 3.09, 16.858], [6.305, 0.381, 22.691], [4.548, 3.134, 20.924], [2.798, 5.63, 22.678], [9.802, 9.509, 21.22], [8.044, 5.665, 20.736], [2.797, 4.253, 21.214], [8.046, 3.138, 20.928], [1.04, 5.663, 20.733], [6.462, 4.417, 15.176], [2.699, 4.358, 19.017], [6.292, 9.692, 19.156], [7.974, 0.162, 15.041], [5.949, 1.563, 18.194], [2.799, 8.07, 22.744], [9.689, 1.312, 15.165], [4.562, 0.048, 18.469], [1.04, 4.575, 16.833], [6.299, 5.63, 22.692], [8.339, 4.492, 16.859], [6.299, 8.071, 22.75], [9.693, 8.815, 17.394], [6.304, 9.505, 21.222], [8.057, 0.414, 20.738], [1.25, 0.537, 18.662], [2.469, 8.39, 16.942], [6.297, 4.256, 21.219], [3.065, 1.489, 18.192], [9.796, 2.824, 22.746], [2.799, 0.38, 22.687], [8.05, 6.92, 22.32], [2.798, 2.821, 22.744], [2.761, 9.59, 19.122], [9.785, 10.075, 19.059], [1.051, 8.389, 20.922], [9.795, 5.631, 22.688], [2.802, 9.505, 21.219], [7.318, 0.613, 13.191], [1.053, 9.913, 17.066], [9.318, 8.643, 11.146], [7.343, 5.074, 12.563], [8.056, 10.05, 17.061], [1.302, 1.098, 13.558], [0.637, 4.858, 13.418], [8.436, 2.24, 17.67], [1.624, 8.077, 15.113], [7.81, 5.779, 15.048], [8.604, 7.293, 17.929], [6.968, 8.798, 14.782]]}, "structure_after_r2SCAN": {"cell_angstrom": [10.5, 10.5, 28.0], "elements": "O O Si O O O O Si Si O O Si O O O Si O O Si Si Si O O Si O O O Si O O Si Si O O O O O Si Si O O O Si Si O O Si O O Si O O O O O O O O O Si O Si Si O O O O Si Si O O Si O Hf O Hf O Hf Hf O O Hf Hf O O O O Hf O O O O O O O Hf O Hf O Hf O Hf O O Hf O O Hf O O O Hf O Hf O O O O O Hf O O O Hf O O O O Hf Hf O Hf Hf Hf O O O Hf O O O O O Hf O O Ce O O Ce Ce O O Ce O O", "tags": "011101000101001110010010000011001100010010101110111010100001101011110111112211121121222211222112111112122111222222221111121112121221121222211222111111111111", "positions_angstrom": [[2.293, 9.936, 7.226], [9.062, 0.217, 10.773], [5.738, 5.676, 12.274], [2.831, 5.558, 10.637], [10.026, 10.475, 7.431], [1.325, 6.56, 12.415], [7.614, 9.796, 6.122], [3.198, 8.731, 6.632], [0.568, 2.601, 8.699], [5.208, 9.572, 12.756], [9.346, 1.275, 5.334], [5.852, 0.548, 12.363], [1.461, 1.271, 8.707], [9.196, 4.045, 5.466], [4.812, 1.79, 12.645], [6.977, 6.236, 9.654], [4.675, 4.512, 12.573], [6.15, 9.936, 8.278], [1.002, 10.329, 8.126], [8.22, 4.298, 11.424], [3.392, 6.002, 7.508], [3.493, 7.612, 7.785], [5.628, 6.91, 13.337], [0.441, 7.893, 5.832], [5.853, 1.203, 6.316], [0.282, 7.858, 7.473], [1.754, 5.787, 7.575], [6.083, 5.442, 6.774], [8.062, 7.43, 9.732], [6.168, 0.463, 10.781], [0.398, 6.431, 8.284], [9.341, 2.633, 6.255], [7.73, 4.826, 9.979], [3.763, 3.105, 10.589], [2.081, 8.043, 5.56], [0.166, 2.857, 7.157], [4.703, 9.292, 6.15], [2.987, 4.232, 9.739], [6.062, 10.117, 6.662], [10.09, 9.16, 5.25], [2.448, 3.091, 12.911], [6.029, 2.026, 8.777], [0.048, 8.098, 14.219], [9.2, 10.286, 6.026], [1.204, 9.541, 9.559], [1.51, 3.767, 9.295], [2.634, 9.77, 10.446], [9.614, 5.577, 7.688], [10.432, 1.931, 12.294], [3.921, 3.098, 12.227], [9.82, 2.46, 9.69], [6.267, 6.156, 8.217], [2.865, 6.385, 17.716], [4.55, 5.86, 6.307], [3.913, 10.447, 9.612], [10.116, 6.56, 5.32], [7.469, 5.895, 6.0], [5.995, 3.833, 6.778], [8.076, 2.392, 7.235], [5.48, 0.512, 9.349], [5.772, 6.292, 10.776], [9.087, 5.544, 6.111], [9.339, 1.774, 11.088], [3.85, 4.76, 8.478], [2.349, 0.152, 11.77], [9.762, 6.66, 14.053], [2.812, 8.179, 10.837], [1.917, 6.831, 10.954], [6.465, 2.39, 7.26], [8.057, 2.697, 11.501], [0.616, 6.78, 9.859], [6.282, 8.445, 13.273], [5.893, 6.371, 18.047], [7.484, 0.369, 18.522], [4.309, 0.117, 20.593], [7.801, 1.378, 22.172], [9.521, 8.957, 15.174], [0.885, 5.388, 18.394], [4.374, 5.217, 18.401], [6.047, 2.53, 22.601], [4.256, 3.67, 17.012], [9.593, 2.878, 16.483], [9.548, 3.964, 21.07], [0.117, 9.035, 12.881], [4.309, 5.366, 20.587], [9.554, 0.088, 22.546], [0.798, 0.122, 20.588], [4.303, 6.626, 22.169], [9.482, 4.12, 14.707], [7.567, 8.297, 12.26], [9.557, 7.779, 22.599], [7.805, 8.094, 20.786], [4.306, 8.093, 20.78], [3.863, 9.263, 16.722], [9.726, 4.747, 11.76], [4.302, 1.378, 22.172], [6.16, 4.013, 18.91], [7.659, 5.482, 18.46], [2.086, 1.88, 15.319], [2.376, 2.804, 17.055], [0.453, 7.248, 17.852], [0.799, 1.379, 22.171], [6.674, 1.585, 15.53], [0.798, 2.846, 20.779], [0.801, 6.629, 22.166], [0.46, 1.999, 17.739], [9.587, 4.581, 18.913], [6.271, 2.946, 16.818], [6.058, 0.088, 22.544], [4.301, 2.84, 20.777], [2.551, 5.337, 22.531], [9.554, 9.216, 21.072], [7.797, 5.372, 20.588], [2.55, 3.959, 21.067], [7.799, 2.845, 20.781], [0.793, 5.37, 20.586], [6.176, 4.545, 15.231], [2.472, 4.11, 18.935], [6.049, 9.422, 19.017], [7.904, 0.14, 14.961], [5.686, 1.276, 18.01], [2.552, 7.776, 22.597], [9.568, 1.345, 15.222], [4.328, -0.222, 18.336], [0.878, 4.254, 16.69], [6.052, 5.337, 22.545], [7.958, 4.273, 16.84], [6.052, 7.778, 22.602], [9.463, 8.547, 17.157], [6.057, 9.212, 21.075], [7.809, 0.121, 20.59], [0.989, 0.261, 18.528], [2.244, 8.162, 16.904], [6.05, 3.963, 21.071], [2.825, 1.227, 18.211], [9.549, 2.53, 22.599], [2.552, 0.087, 22.539], [7.803, 6.626, 22.173], [2.55, 2.528, 22.597], [2.499, 9.274, 18.955], [9.534, 9.703, 18.919], [0.804, 8.096, 20.775], [9.548, 5.338, 22.541], [2.555, 9.212, 21.072], [7.258, 0.589, 13.129], [0.803, 9.653, 16.937], [9.23, 8.662, 11.073], [7.243, 5.03, 12.552], [7.889, 9.848, 16.917], [1.392, 1.009, 13.504], [0.507, 4.804, 13.417], [8.188, 2.049, 17.738], [1.436, 7.848, 15.054], [7.713, 5.728, 15.03], [8.398, 6.837, 17.104], [6.86, 8.775, 14.717]]}, "run_times": ["melt and quench of 2 cells with the learned potential PET-MAD, 64 runs (156 atoms): 2,606 to 5,207 s each on 4 vCPUs (AMD EPYC, Intel Xeon).", "r²SCAN relaxation, 128 runs (156 atoms): 310 to 4,120 s each on 16 vCPUs (AMD EPYC, Intel Xeon).", "HSE06 single point, 4 runs (156 atoms): 414 to 1,351 s each on 16 vCPUs (AMD EPYC)."]}